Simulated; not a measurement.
{"property": "capture of carriers at a defect's level", "host": "bixbyite Y₂O₃", "formula": "Y2O3", "space_group": "Ia-3", "defect": "Fe on a site of Y", "symbol": "Fe_Y", "level": "(+2/+1)", "lies_on": "site 1 of Y's 2 kinds (6 O at a mean 2.28 Å in the crystal)", "series": ["Capture at the levels of Fe_Y in bixbyite Y₂O₃", "Capture at the (+2/+1) level of Fe_Y in bixbyite Y₂O₃, alone and with a neighbouring defect", "Capture at the (+2/+1) level of defects on a site of Y in bixbyite Y₂O₃", "Capture at the (+2/+1) level of Fe on a cation's site, in several hosts"], "method": "Every value is calculated by DFT, and not measured, in our plane-wave PAW DFT code. Each is under its method's name: the screened hybrid HSE06; DD-r²SCAN, which is r²SCAN with a share of 1/ε∞ = 0.267 of unscreened exact exchange; the middle-range hybrid HISS; or plain r²SCAN, whose gap is too narrow. The cell has 160 sites, on r²SCAN's lattice, with one mean-value k-point and smooth cutoffs centred on 510 eV (HSE06 and HISS) and 540 eV (DD-r²SCAN and r²SCAN). Each charge's start came from a search of many sites, shapes and spins in r²SCAN and HSE06. HSE06 relaxed those starts. To find two states that a downhill path joins, one charge's structure is then given the other charge and relaxed. Each method relaxed both states at those spins, and followed each along the line through the minima, with closed shells kept unpolarised. Lower electronic states were searched for at both minima's structures, and not at the other points. The points take a looser SCF tolerance than the default, which moved a test's energy by under 0.2 meV. Where the carrier leaves its orbital on the defect, the difference of the two curves is extended as a straight line. Levels have Kumagai and Oba's correction (Phys. Rev. B 89, 195205), and count from that method's own band edges. The ions beyond the cell are added, as a second vibration that a point charge displaces, to the relaxation energies, Huang–Rhys factors, light, barriers and cross-sections. Cross-sections follow Alkauskas, Yan and Van de Walle (Phys. Rev. B 90, 075202), on each method's anharmonic curves. All take HSE06's electron–phonon coupling with the bands within 26 meV of the edge, uncorrected for the cell's charge, and a point charge's Sommerfeld factor at HSE06's harmonic mean mass. That analysis is by our own code. There is no spin–orbit coupling, dispersion term, vibrational entropy or narrowing of the gap by vibrations.", "lab_check": {"result": "This kind missed most of the marks that were set before it was compared with measurements. Only its levels passed. The figures are HSE06's, mostly for Si, Ge and GaN, and no gate oxide or silicon nitride was checked.", "levels": "Passed in HSE06 and DD-r²SCAN, and missed in the other two. 55 of 57 were found, and missed by 0.13 eV on average (10% of the gap), and by up to 0.67. DD-r²SCAN's missed by 0.13, HISS's by 0.18 and r²SCAN's by 0.28. Differences within a host missed by 0.14 eV, which is 90% of their mean size, though those over 0.2 eV had the right sign in 93% of pairs. The only three in oxides (Ga₂O₃ and ZnO) were all about 0.4 eV too shallow (34 to 71% of their depth). HSE06's gaps of GaN and AlN are 8% too narrow, and the other hybrids' 5 to 16% too wide. Oxides' gaps may be further off.", "relaxation_energies": "Missed. 20 were too large by 0.17 eV on average (53% of the measured mean), as an offset and not a factor, and the other hybrids' were larger still. In GaN about 0.07 eV of that comes from how the measured ones are defined. Changes within a host were good to 28%, and those over 0.1 eV had the right sign in 96% of pairs. Ten phonon energies were 37% too low, largely as they leave out the ions beyond the cell.", "light": "Missed. All 16 energies were too low, by 0.45 eV on average (17%; DD-r²SCAN's missed by 12% and HISS's by 11%) and by up to 1.3 in ZnO, though changes over 0.2 eV within a host all had the right sign. Ten widths in GaN were within 11% on average, but their order was unreliable.", "cross_sections": "Missed badly. 30 of 44 got a value. The 16 that release under three times their relaxation energy were off by a median factor of 10, and by up to 10⁵. The other 14 were off by a median factor of about 6,000, and by up to 10¹⁰ or more, nearly all too low, as were all 7 at attractive centres.", "barriers": "Missed. The cross-sections' own had a value for only 11, which missed by 0.02 eV on average, or as much as their size. Of the 16 classical barriers on the curves, 8 were under 0.1 eV, and the rest were 0.12 to 2.3 eV. So a high barrier or a small cross-section here doesn't show that the real capture is slow."}, "known_error": "A random sample, of 69 levels of 25 defects, was repeated in HSE06 in a cell about twice as large, at one k-point. In gaps over 2 eV the levels moved by 0.3% of the gap on average, the relaxation energies by 1.5% of their mean and the barriers by 5% of theirs. In narrower gaps those were 1.3%, 7% and 27%, the last mostly in a few cases. Cross-sections typically moved under twofold, but at worst by over 10⁵ (in Ge). By the later, fuller set of those repeats, about one in nine distances between the minima, and one in seven Huang–Rhys factors, moved by 10% or more. Searching 26 crossings in all coordinates changed their barriers by about 20% of their mean, and lowered 5 by over 0.1 eV. In a small cell, VASP's HSE06 repeated 172 sums of the two relaxation energies to 0.3% of their mean in the wider gaps, and to 0.5% in the narrower. In one more it ended in another electronic state, and was 55% higher. A barrier that rests on an extended curve is rough. Searching 47 defects again, with three times the random moves, found a state that was over 0.1 eV lower at 5 of their 154 stable charges (3%), all in oxides.", "definitions": "Q is the mass-weighted distance along the straight line from the higher charge's minimum (x = 0) to the lower's (x = 1). A charge's relaxation energy is its energy at the other's structure above its own minimum. Its phonon energy is from the cell's curvature along Q about that minimum, and its Huang–Rhys factor counts the phonons in its relaxation. A barrier on the curves is the least classical energy at which the two states meet, with the carrier at its band's edge. Tunnelling or a crossing off the line can make a real activation energy far lower, and a repulsive centre's field adds to it. Marcus's is (released − λ)²/4λ, for the mean relaxation energy λ, where the two are within twofold. A capture is inverted if it releases more than the final charge's relaxation energy. Light's energies are vertical ones, between the level and that band's edge. They're given where they lie in the gap and both charges keep the carrier on the defect, and don't show that it glows. A width is at half height, for a Gaussian. It takes one vibration along the line for all those in the cell, and so is narrower than they would give wherever soft and stiff ones both take part. A cross-section is for direct capture by many phonons alone, into one final structure, and is the coefficient over √(3kT/m), with the density-of-states mass. It leaves out capture through excited or hydrogen-like states, other vibrations, Auger capture and light, so a real one can be far larger. The carrier is taken to be in its band, though many oxides trap holes by themselves. A host's atom between the sites, with an empty site beside it, has sometimes just swung aside by about 1 Å, with its bonds whole. A small v is a vacancy.", "notes_with_values_in_HSE06_unless_they_name_another_method": ["In this host HSE06 traps a hole with no defect, about 0.13 eV from its band's edge. So a defect binds one only by as much as its level is deeper than that.", "Some of these results are doubtful; see the notes after them."], "band_gap_eV": {"HSE06": 5.66, "DD-r²SCAN": 6.82, "HISS": 6.42, "r²SCAN": 4.67}, "level_above_valence_band_eV": {"HSE06": 0.59, "DD-r²SCAN": 0.97, "HISS": 0.76, "r²SCAN": 0.5}, "distance_between_the_minima_u½Å": {"HSE06": 2.54, "DD-r²SCAN": 2.27, "HISS": 2.47, "r²SCAN": 2.51}, "longest_move_of_an_atom_Å": {"HSE06": 0.34, "DD-r²SCAN": 0.29, "HISS": 0.32, "r²SCAN": 0.33}, "part_of_each_relaxation_energy_from_ions_beyond_the_cell_eV": 0.29, "states": [{"charge": 2, "net_spin_μB": 3, "structure_in_HSE06": "One Fe lies on a 6-fold site of Y, with 6 O at 1.93 Å.", "relaxation_is_a_rough_one_from_an_extended_curve_in": "r²SCAN", "relaxation_energy_eV": {"HSE06": 1.01, "DD-r²SCAN": 0.98, "HISS": 1.03, "r²SCAN": 1.04}, "phonon_energy_meV": {"HSE06": 37, "DD-r²SCAN": 38, "HISS": 38, "r²SCAN": 38}, "Huang_Rhys_factor": {"HSE06": 24.0, "DD-r²SCAN": 22.0, "HISS": 23.0, "r²SCAN": 24.0}}, {"charge": 1, "net_spin_μB": 4, "structure_in_HSE06": "One Fe lies on a 6-fold site of Y, with 6 O at 1.93 to 2.27 Å.", "relaxation_energy_eV": {"HSE06": 1.3, "DD-r²SCAN": 1.22, "HISS": 1.34, "r²SCAN": 1.26}, "phonon_energy_meV": {"HSE06": 33, "DD-r²SCAN": 36, "HISS": 35, "r²SCAN": 33}, "Huang_Rhys_factor": {"HSE06": 34.0, "DD-r²SCAN": 30.0, "HISS": 34.0, "r²SCAN": 33.0}}], "electron_capture": {"reaction": "Fe_Y(+2) + e⁻ → Fe_Y(+1)", "centre": "attractive", "energy_released_eV": {"HSE06": 5.07, "DD-r²SCAN": 5.85, "HISS": 5.66, "r²SCAN": 4.17}, "barrier_rests_on_an_extended_curve_in": "HSE06, DD-r²SCAN, HISS and r²SCAN", "barrier_on_the_curves_eV": {"HSE06": "over 2.5", "DD-r²SCAN": "over 2.5", "HISS": "over 2.5", "r²SCAN": "over 2.5"}, "Marcus's_barrier_eV": {"HSE06": "over 2.5", "DD-r²SCAN": "over 2.5", "HISS": "over 2.5", "r²SCAN": 1.98}, "emitted_light_eV": {"HSE06": 3.77, "DD-r²SCAN": 4.62, "HISS": 4.32, "r²SCAN": 2.91}, "its_width_at_0_K_eV": {"HSE06": 0.61, "DD-r²SCAN": 0.61, "HISS": 0.63}, "doubts_on_the_cross_section": "In HSE06 the capture releases over three times its relaxation energy, where one vibration gives far too little, and other routes usually take over. An attractive centre often captures much faster through its hydrogen-like states.", "direct_multiphonon_cross_section_at_300_K_cm²": {"HSE06": "under 1e-24", "DD-r²SCAN": "under 1e-24", "HISS": "under 1e-24", "r²SCAN": "under 1e-24"}, "in_HSE06": {"coupling_eV_per_u½Å": 0.11, "coupling_taken_at": "Fe_Y(+1)", "Sommerfeld_factor_at_300_K": 18.0}}, "hole_capture": {"reaction": "Fe_Y(+1) + h⁺ → Fe_Y(+2)", "centre": "repulsive", "energy_released_eV": {"HSE06": 0.59, "DD-r²SCAN": 0.97, "HISS": 0.76, "r²SCAN": 0.5}, "barrier_on_the_curves_eV": {"HSE06": 0.06, "DD-r²SCAN": 0.0, "HISS": 0.02, "r²SCAN": 0.08}, "Marcus's_barrier_eV": {"HSE06": 0.07, "DD-r²SCAN": 0.0, "HISS": 0.04, "r²SCAN": 0.09}, "absorbed_light_that_frees_the_carrier_eV": {"HSE06": 1.89, "DD-r²SCAN": 2.19, "HISS": 2.1, "r²SCAN": 1.76}, "doubts_on_the_cross_section": "The coupling is that of one of several orbitals of nearly the same energy, so the carrier's own may differ.", "direct_multiphonon_cross_section_at_300_K_cm²": {"HSE06": 5.6e-20, "DD-r²SCAN": 4e-19, "HISS": 1.9e-19, "r²SCAN": 2e-20}, "its_range_among_the_hybrids_in_decades": 0.9, "in_HSE06": {"coupling_eV_per_u½Å": 0.0076, "coupling_taken_at": "Fe_Y(+2)", "Sommerfeld_factor_at_300_K": 0.00023, "coefficient_at_300_K_cm³_per_s": 3.8e-13, "cross_section_cm²": {"150 K": 2.7e-21, "450 K": 2.4e-19}, "its_activation_energy_near_300_K_eV": 0.1}}, "agreement_between_methods": {"the_level_lies": {"in the gap's lower half": "HSE06, DD-r²SCAN, HISS and r²SCAN"}, "the_lower_barrier_on_the_curves_is": {"the hole's": "HSE06, DD-r²SCAN, HISS and r²SCAN"}, "the_electron's_capture_is": {"inverted": "HSE06, DD-r²SCAN, HISS and r²SCAN"}, "the_hole's_capture_is": {"not inverted": "HSE06, DD-r²SCAN, HISS and r²SCAN"}, "range_of_λ_among_the_hybrids_as_percent_of_its_mean": 7}, "atoms_in_HSE06": {"orbital_that_takes_the_carrier": "By Löwdin's projections at x = 0.5 and one k-point, which can make like atoms differ, it has 25% on O1 (mostly p), 24% on O4 (mostly p), 16% on Fe1 (mostly d), 5% on O5 (mostly p), 5% on O2 (mostly p) and 5% on O6 (mostly p), and 1% on the half of the atoms that is furthest from the defect.", "bonds_and_near_distances_that_change_most_Å_from_+2_to_+1": ["O1–Fe1 1.933 → 2.275", "O4–Fe1 1.933 → 2.221", "Y2–O1 2.422 → 2.244", "Y1–O4 2.422 → 2.257", "Y3–O1 2.392 → 2.232", "Y4–O4 2.392 → 2.242"], "columns": "atom | place at x = 0, in Å from the defect's middle | move to x = 1, in Å | moments at x = 0 and 1, in μB | Bader charges likewise", "nearest_atoms": ["Fe1 | 0.00 0.00 0.00 | 0.01 0.01 -0.01 | 3.16 3.66 | 2.04 1.99", "O1 | -1.27 -1.23 0.78 | -0.21 -0.16 0.22 | -0.03 0.10 | -1.25 -1.43", "O2 | 0.78 -1.27 -1.23 | 0.01 0.01 -0.01 | -0.03 0.01 | -1.25 -1.31", "O3 | 1.23 -0.78 1.27 | -0.03 -0.01 0.01 | -0.03 0.01 | -1.25 -1.31", "O4 | 1.27 1.24 -0.78 | 0.20 0.15 -0.20 | -0.03 0.12 | -1.25 -1.42", "O5 | -0.78 1.27 1.23 | 0.00 -0.01 0.00 | -0.03 0.01 | -1.25 -1.31", "O6 | -1.24 0.78 -1.27 | 0.03 0.02 -0.01 | -0.03 0.01 | -1.25 -1.31", "Y1 | 2.25 0.03 -2.63 | 0.01 0.04 0.00 | 0.01 0.01 | 2.23 2.23", "Y2 | -2.25 -0.03 2.63 | -0.01 -0.04 0.00 | 0.01 0.01 | 2.23 2.23", "Y3 | -2.65 -3.00 -0.06 | 0.00 0.00 0.05 | 0.00 0.01 | 2.23 2.23", "Y4 | 2.65 3.00 0.06 | 0.00 0.00 -0.05 | 0.00 0.01 | 2.23 2.23", "O7 | -1.38 -4.16 1.49 | 0.00 -0.10 0.00 | 0.00 0.00 | -1.48 -1.48"]}, "curves_in_HSE06": {"columns": "x | Q in u½Å | the cell's energy in eV above its own minimum, of Fe_Y(+2) | of Fe_Y(+1). Brackets mark a point that the curve leaves out, as one charge's electrons are changing their state there or before it, and a dash one that wasn't obtained.", "points": ["-1.16 | -2.94 | 2.675 | –", "-0.93 | -2.37 | 1.468 | –", "-0.68 | -1.72 | 0.658 | –", "-0.40 | -1.01 | 0.193 | (1.518)", "0.00 | 0.00 | 0.000 | 1.009", "0.25 | 0.63 | 0.058 | 0.539", "0.50 | 1.27 | 0.212 | 0.229", "0.75 | 1.90 | 0.440 | 0.055", "1.00 | 2.54 | 0.717 | 0.000", "1.40 | 3.54 | (0.974) | 0.129", "1.86 | 4.72 | – | 0.586", "2.34 | 5.95 | – | 1.384", "2.88 | 7.30 | – | 2.572"]}, "host_crystal": {"primitive_cell_Å": ["5.3045 5.3045 5.3045", "5.3045 -5.3045 -5.3045", "-5.3045 5.3045 -5.3045"], "supercell_matrix": [[-1, 1, 0], [0, -1, 1], [1, 2, 1]], "nearest_image_Å": 15, "means_over_directions_in_r²SCAN": {"optical_permittivity": 3.75, "static_permittivity": 12.8, "mean_longitudinal_optical_phonon_meV": 74}, "masses_of_one_band_and_valley_in_HSE06": {"electron": {"density_of_states": 0.52, "harmonic_mean": 0.52}, "hole": {"density_of_states": 2.9, "harmonic_mean": 2.5}}}, "notes_on_the_results": {"notes_with_values_in_HSE06_unless_they_name_another_method": ["At the other charge's structure Fe_Y(+1) has a lower electronic state than the one whose values are given: by 0.07 eV in r²SCAN (net spin 2 μB).", "In r²SCAN the carrier changes its orbital on the defect between the minima. The curves keep to one orbital, so barriers beyond that change are less sure."]}, "run_times": ["HSE06 relaxation and search for lower electronic states in our DFT code, 3 runs (160 atoms): 34 to 49 s each on one H100.", "HSE06 in our DFT code: both charges' relaxations, the points of both curves, and the searches for lower electronic states (160 atoms): 356 s on one H100.", "HSE06 relaxation of the perfect supercell, and band edges in the primitive cell, in our DFT code (160 atoms): 20 s on one H200.", "HSE06 electron–phonon couplings with the band edges in our DFT code (160 atoms): 367 s on one H100.", "DD-r²SCAN in our DFT code: both charges' relaxations, the points of both curves, and the searches for lower electronic states (160 atoms): 532 s on one H100.", "DD-r²SCAN relaxation of the perfect supercell, and band edges in the primitive cell, in our DFT code (160 atoms): 20 s on one H200.", "HISS in our DFT code: both charges' relaxations, the points of both curves, and the searches for lower electronic states (160 atoms): 466 s on one H100.", "HISS relaxation of the perfect supercell, and band edges in the primitive cell, in our DFT code (160 atoms): 37 s on one H200.", "r²SCAN in our DFT code: both charges' relaxations, the points of both curves, and the searches for lower electronic states (160 atoms): 2,027 s on 32 vCPUs (AMD EPYC 9755).", "r²SCAN relaxation of the perfect supercell, and band edges in the primitive cell, in our DFT code (160 atoms): 18 s on 32 vCPUs (AMD EPYC)."]}